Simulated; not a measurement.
{"formula": "CaCu6O8", "space_group": "Fm-3m", "property": "phonon-limited electrical resistivity", "method": {"name": "An attempt at harmonic phonons and their coupling to the electrons by linear response in r²SCAN, without spin–orbit coupling, and then at the Boltzmann equation, whose result our own script scales to the converged plasma energy", "program": "dft", "known_error": "In our tests it gave 0.35 to 1.6 times the measured resistivities of 37 compounds, and typically 0.85 times."}, "notes": ["The remaining notes are on the crystal's structure and ground state.", "Without a U, r²SCAN can turn an insulating oxide or halide with moments into a metal.", "r²SCAN can give a metal moments that are too large, or that the real one lacks, and can choose the wrong order."], "caution": "Some of these results are doubtful; see the notes after them.", "structure": {"cell": {"a": 9.156}, "sites": [["Ca", "4a", 0, 0, 0], ["Cu", "24d", 0, 0.25, 0.25], ["O", "32f", 0.1458, 0.1458, 0.1458]], "relaxed_in": "r²SCAN", "starting_structure": "a calculated one from the Materials Project"}, "values": {"resistivity_300K_microohm_cm": null}, "ground_state": {"method": "r²SCAN", "program": "dft", "energy_above_hull_meV_per_atom": 78, "magnetic_order": "ferrimagnetic", "kind_of_order_is_decided_in_this_method": false}, "notes_on_the_results": {"notes": ["No value is given. The ground state has moments, which a run in PBEsol didn't keep, and this calculation is of the crystal without them.", "The run for the linear response has 2.9 times as many states at the Fermi level as the ground state's, so its coupling could be that of another state. Relaxed again, its volume is 0.3% smaller. The run's numbers follow all the same. They may be far off.", "The DFT code relaxed the crystal again in r²SCAN, where its volume is 0.3% smaller. Linear response gave its harmonic phonons and their coupling to the electrons, on a mesh that stands for a supercell 13 Å wide. The electrons' smearing of 0.4 eV, with which the phonons were calculated, can hide a weak charge-density wave. For the sums over the Fermi surface, the phonons and their coupling were interpolated onto a much denser mesh.", "By the Boltzmann equation, phonons give a perfect crystal 45.7 μΩ cm at 300 K.", "Carriers, in r²SCAN: a plasma energy of 2.49 eV, 0.48 states per eV per atom at the Fermi level, and a root mean square speed of 0.25 × 10⁶ m/s.", "Scattering: λ = 0.27, and λ_tr = 0.29 with each collision counted by how much it turns the current. Half of λ_tr comes from phonons under 52.1 meV. The lifetime, by Drude's formula, is 17.2 fs.", "In μΩ cm, the resistivity is 1207 λ_tr over the square of the plasma energy in eV, times 0.79 for how fully 300 K excites the phonons, and times 1.01 for the rest: the current favours the states that scatter least, and the bands change within kT of the Fermi level. With only the temperature and the phonons' excitation changed, as in Ziman's formula, it rises by 0.475% per K at 300 K, and falls to 3.47 μΩ cm at 77 K, where that formula errs high. Half of the resistivity at 77 K comes from phonons under 17.5 meV.", "The mean free path, weighted by the current, is 5.01 nm. A square wire 8 nm wide along an edge of the cubic cell would have 70.9 μΩ cm, if its walls scatter every electron diffusely. Wires in other directions may differ: in our two tests on cubic metals, they gave up to 7% more in NiAl, and about twice as much in ReO₃.", "By Drude's formula, the resistivity is scaled from the plasma energy on the Fermi surface's mesh to the converged one. The mean free path isn't scaled, and its change with the mesh isn't given. With an eighth of the points on the mesh for the Fermi surface, the resistivity comes out 2% lower, and the wire's differs by 1%. The full mesh's density of states is within 3% of the converged one. The phonons' own mesh wasn't refined.", "The remaining notes are on the crystal's structure and ground state.", "The magnetic order is undecided, since the lowest states are too close to rank with confidence.", "In its magnetic order, a distortion strains the crystal by up to 0.5% and shifts atoms by up to 0.03 Å, which is averaged out in the structure that is given."]}, "run_times": {"this_property": ["r²SCAN single point, 2 runs (15 atoms): 17 s (4×4×4 k-mesh) and 28 s (8×8×8 k-mesh) on 4 vCPUs (Intel Xeon).", "r²SCAN relaxation (15 atoms, 6×6×6 k-mesh, 4 steps): 19 s on 4 vCPUs (Intel Xeon).", "r²SCAN DFPT electron–phonon coupling with its ground state, Boltzmann resistivity and Eliashberg equations (15 atoms, 6×6×6 k-mesh, 2×2×2 q-mesh, 14×14×14 fine k- and q-mesh): 14 min on 60 vCPUs (Intel Xeon).", "Together these used 14 vCPU-hours."]}}